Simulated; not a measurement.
{"material": "amorphous Sb₁₂Ga₉Te₇₉", "family": "chalcogenide glasses", "design": {"Ge": 0, "As": 0, "Sb": 12, "Si": 0, "Ga": 9, "chalcogens": {"Te": 100}}, "nominal_atomic_percent": {"Sb": 12, "Ga": 9, "Te": 79.0}, "method": "One small cell of this glass, which a learned potential quenched from the melt. r²SCAN-D3 in the DFT code relaxed the atoms without spin, in a cell whose volume the potential had set, and HSE06 was run on the result. A gap lies between a cell's highest filled and lowest empty levels at Γ. The gap without tail states leaves about four orbitals per hundred atoms out of each band. The formation energy is from the elements' crystals, with no correction. The quench is many orders of magnitude faster than any real melt's, and the glass has no hydrogen or pores, so a deposited film may be denser or lighter. This composition may crystallise or unmix when it is really melted. In tests r²SCAN-D3 lowered the potential's resting cells by 20 to 75 meV/atom, so the potential's structures are approximate. No glass with Sb and without Ge was compared with measurements. In such selenides this potential has given Sb four Se at 2.72 Å, where measured Ge–Ga–Sb–Se glasses have three at 2.58 Å, so this network may be its artefact.", "check_against_measurements": "None of these values has been checked against measurements.", "atoms_in_the_cell": {"Ga": 8, "Sb": 10, "Te": 64}, "shows_crystalline_order": false, "formation_energy_ev_per_atom": -0.026, "r2scan_gap_ev": 0.248, "r2scan_gap_without_tail_states_ev": 0.784, "hse06_gap_ev": 0.367, "hse06_gap_without_tail_states_ev": 1.028, "relaxation": {"converged": true, "steps": 22, "energy_change_ev": -3.154, "largest_force_left_ev_per_angstrom": 0.052}, "structure_from_the_learned_potential": {"cubic_cell_side_angstrom": 14.174, "positions_angstrom": {"Ga": [[11.758, 11.19, 5.931], [6.193, 9.018, 3.265], [0.66, 2.16, 10.649], [2.65, 8.756, 2.237], [4.33, 3.453, 9.531], [4.751, 0.525, 2.512], [9.615, 8.327, 5.155], [3.039, 9.96, 7.863]], "Sb": [[10.809, 4.89, 13.902], [13.737, 8.142, 0.023], [2.724, 0.379, 5.998], [10.669, 0.869, 1.353], [5.924, 12.334, 8.626], [10.226, 10.994, 2.082], [6.388, 3.576, 4.963], [1.921, 11.104, 13.753], [12.809, 1.994, 6.446], [1.307, 7.198, 10.182]], "Te": [[12.599, 5.223, 5.67], [12.027, 9.058, 4.447], [0.807, 13.97, 14.081], [10.826, 1.525, 10.159], [10.749, 8.494, 0.031], [13.009, 3.491, 9.193], [8.023, 10.314, 4.634], [5.389, 3.521, 13.118], [10.633, 8.44, 11.383], [0.898, 2.737, 2.765], [8.273, 1.559, 13.996], [5.037, 3.127, 2.517], [7.811, 11.031, 12.746], [1.097, 3.854, 12.684], [12.769, 13.9, 8.251], [2.367, 13.847, 3.242], [1.224, 5.108, 8.253], [5.627, 1.032, 6.127], [6.897, 9.755, 9.327], [8.865, 6.309, 3.666], [13.82, 14.063, 11.557], [11.643, 5.46, 3.043], [6.989, 7.682, 1.174], [14.128, 12.188, 6.518], [8.423, 4.008, 1.097], [1.799, 3.058, 5.38], [11.659, 12.638, 0.233], [5.705, 9.08, 13.348], [12.386, 2.546, 14.057], [6.757, 0.228, 11.023], [8.972, 2.561, 4.231], [7.727, 12.087, 1.152], [4.528, 8.345, 9.312], [13.892, 10.225, 12.28], [6.884, 2.76, 9.382], [1.826, 11.75, 9.424], [8.378, 12.98, 7.343], [1.167, 8.688, 6.519], [4.073, 5.078, 7.486], [4.498, 11.421, 6.268], [9.668, 4.342, 11.278], [3.652, 11.792, 11.461], [2.938, 6.642, 3.762], [0.313, 10.042, 2.203], [5.026, 13.699, 0.091], [2.751, 8.012, 13.839], [3.954, 5.202, 11.49], [2.789, 1.371, 9.346], [13.541, 8.576, 8.608], [13.448, 5.96, 11.871], [10.479, 13.006, 4.411], [9.341, 13.459, 11.347], [9.897, 1.991, 6.819], [3.28, 1.572, 13.423], [4.295, 10.704, 2.717], [5.327, 7.293, 5.042], [6.634, 13.591, 3.932], [7.163, 5.216, 7.782], [8.373, 6.828, 11.346], [0.296, 5.452, 2.198], [10.209, 10.984, 8.109], [10.141, 5.079, 7.3], [12.756, 0.382, 3.796], [9.853, 7.924, 7.722]]}}, "structure_relaxed_by_dft": {"cubic_cell_side_angstrom": 14.174, "positions_angstrom": {"Ga": [[11.852, 11.019, 5.524], [6.313, 9.095, 3.107], [0.578, 1.922, 10.597], [2.615, 8.882, 2.328], [4.184, 3.453, 9.511], [4.926, 0.819, 2.574], [9.553, 8.293, 5.179], [3.179, 9.82, 7.681]], "Sb": [[11.165, 4.757, 0.411], [13.813, 8.155, 0.17], [2.861, 0.267, 6.117], [10.578, 0.742, 0.975], [6.113, 12.55, 8.203], [10.025, 11.066, 1.927], [7.007, 4.405, 4.923], [2.097, 11.122, 13.686], [12.833, 1.958, 5.956], [0.973, 7.523, 10.21]], "Te": [[13.155, 5.876, 6.485], [11.932, 8.745, 4.229], [0.739, 13.666, 13.981], [10.645, 1.7, 10.258], [10.852, 8.335, 0.316], [12.855, 3.007, 9.151], [8.028, 10.341, 4.654], [4.626, 4.106, 0.139], [10.718, 8.412, 11.67], [1.229, 2.457, 2.838], [8.396, 1.573, 13.524], [4.776, 3.463, 2.886], [7.106, 11.082, 12.671], [1.015, 3.983, 12.371], [13.405, 13.971, 7.667], [2.58, 13.946, 3.311], [1.008, 5.217, 8.31], [5.667, 1.201, 6.258], [6.911, 10.095, 9.478], [8.826, 6.229, 3.707], [13.741, 13.863, 11.51], [11.936, 5.071, 3.17], [7.061, 7.51, 1.143], [0.103, 11.856, 6.091], [8.552, 3.853, 1.071], [1.553, 2.872, 5.61], [11.263, 12.462, 13.931], [5.509, 8.413, 13.242], [12.611, 2.376, 14.079], [5.977, 0.163, 10.716], [9.279, 2.606, 4.246], [7.358, 11.892, 1.191], [4.846, 8.282, 9.066], [14.109, 9.985, 12.191], [6.71, 2.699, 9.487], [1.621, 11.26, 9.307], [8.844, 13.238, 7.343], [1.28, 8.594, 6.233], [4.199, 5.158, 7.514], [4.475, 11.443, 6.095], [9.539, 3.958, 11.718], [3.539, 11.654, 11.23], [2.836, 6.995, 4.23], [0.33, 10.186, 2.12], [5.063, 14.161, 0.117], [2.87, 7.705, 14.155], [3.426, 5.098, 11.441], [2.8, 1.294, 9.388], [13.406, 8.959, 8.534], [13.224, 6.074, 11.737], [10.604, 12.956, 4.163], [8.507, 13.334, 11.476], [9.749, 1.969, 6.853], [2.986, 1.809, 13.883], [4.335, 10.73, 2.762], [5.462, 7.421, 5.011], [6.736, 13.957, 4.093], [7.076, 5.288, 7.831], [8.714, 6.58, 11.212], [0.379, 5.263, 2.326], [10.566, 11.06, 7.893], [10.671, 5.372, 7.616], [12.933, 0.355, 3.506], [9.731, 8.098, 7.798]]}}, "run_times": ["a learned potential's quench at 0.5 K/ps in LAMMPS, 4 melts to a run, 4 runs (400 atoms): 5,370 to 6,737 s each on 4 vCPUs (AMD EPYC).", "a learned potential's quench of 6 small cells in LAMMPS (78 atoms): 255 s on 4 vCPUs (AMD EPYC).", "r²SCAN-D3 relaxation, 6 runs (77 to 82 atoms): 207 to 612 s each on 16 vCPUs (AMD EPYC, Intel Xeon).", "r²SCAN-D3 single point, 6 runs (77 to 82 atoms): 11 to 23 s each on 16 vCPUs (AMD EPYC).", "HSE06 single point, 6 runs (77 to 82 atoms): 30 to 58 s each on 16 vCPUs (AMD EPYC)."]}